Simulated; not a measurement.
{"formula": "Y11Pd4Al9", "space_group": "Cmmm", "property": "relaxed structure and formation energy", "method": {"name": "r²SCAN", "program": "dft", "known_error": "On alloys and other crystals with few anions or none in our tests, it missed measured formation enthalpies by 0.05 eV per atom and volumes by 1.5% on average. Its competing phases and elements may have used any of our builds. Put on one zero, their energies agreed within 0.13 meV per atom in nine of ten, but about one magnetic run in fifty ended in another state."}, "notes": ["A learned potential took the relaxation's first steps, and DFT finished it. No distortion of lower symmetry was looked for, except any that an order of spins or orbitals brings, so the crystal may be unstable against one.", "The hull is built from a list of measured and predicted phases of these elements, in the same method. Most of those were relaxed by a learned potential and then loosely by DFT, which in a few left the potential's cell as it was.", "In our tests the cohesive energies of 22 transition metals missed by 0.4 eV per atom on average, and a compound carries its elements' errors in proportion.", "The states at the Fermi level are averaged over about 0.1 eV.", "A label such as Y1 counts that element's sites, in the structure's order.", "The formation energy is relative to hcp Y (ferromagnetic in r²SCAN, unlike the real metal; the moments lower that metal by about 40 meV per Y atom), fcc Pd (ferromagnetic in r²SCAN, unlike the real metal; the moments lower that metal by about 10 meV per Pd atom) and fcc Al.", "Our list of phases has no other structure of this formula, so none was compared."], "values": {"formation_energy_eV_per_atom": -0.651, "energy_above_hull_meV_per_atom": 13, "cohesive_energy_eV_per_atom": 4.57, "band_gap_eV": 0.0, "states_at_fermi_level_per_eV_per_atom": 0.46, "unenhanced_sommerfeld_coefficient_mJ_per_K2_per_mol_of_atoms": 1.08, "density_g_per_cm3": 5.04, "volume_Å3_per_atom": 22.6, "magnetic_order": "none", "dimensions_of_bonding": 3, "is_polar": false, "nearest_neighbours_Å": {"Y–Pd": 2.8, "Al–Al": 2.85, "Pd–Al": 2.88, "Y–Al": 3.12}, "neighbours": {"Y1": "8 Al at 3.12 Å and 4 Y (2 at 3.46 and 2 at 3.60 Å) [cuboctahedron]", "Y2 and Y4": "4 Pd at 2.88 to 2.90 Å, 6 Al at 3.20 to 3.29 Å and 2 Y at 3.60 Å", "Y3": "8 Al (4 at 3.18 and 4 at 3.40 Å) and 5 Y (2 at 3.36, 1 at 3.46 and 2 at 3.60 Å)", "Y5": "2 Pd at 2.80 Å (80° apart), 6 Al (2 at 3.13, 2 at 3.19 and 2 at 3.30 Å) and 4 Y (1 at 3.29, 1 at 3.36 and 2 at 3.60 Å)", "Pd": "6 Y (2 at 2.80, 2 at 2.88 and 2 at 2.90 Å) and 3 Al (1 at 2.88, 1 at 2.91 and 1 at 3.10 Å)", "Al1": "4 Pd at 3.10 Å and 8 Y at 3.29 Å", "Al2 and Al3": "1 Al at 2.85 to 2.93 Å, 1 Pd at 2.88 to 2.91 Å and 8 Y at 3.12 to 3.40 Å"}, "shortest_distances_of_other_pairs_Å": {"Pd–Pd": 3.6}, "lowest_mixture_of_other_formulas": [{"formula": "YPdAl", "space_group": "Pnma", "share_of_atoms": 0.484, "formation_energy_eV_per_atom": -0.916, "structure_is_from": "the Materials Project"}, {"formula": "Y3Al2", "space_group": "I4/mcm", "share_of_atoms": 0.469, "formation_energy_eV_per_atom": -0.4, "structure_is_by_analogy": true}, {"formula": "Y3PdAl5", "space_group": "P-62m", "share_of_atoms": 0.047, "formation_energy_eV_per_atom": -0.708, "structure_is_from": "Alexandria"}], "energy_above_that_mixture_meV_per_atom": 13}, "structure": {"cell": {"a": 14.148, "b": 21.29, "c": 3.601}, "sites": [["Y", "2a", 0, 0, 0], ["Y", "4g", 0.3054, 0, 0], ["Y", "4i", 0, 0.1624, 0], ["Y", "4i", 0, 0.3708, 0], ["Y", "8p", 0.2371, 0.1733, 0], ["Pd", "8q", 0.1554, 0.3976, 0.5], ["Al", "2c", 0.5, 0, 0.5], ["Al", "8q", 0.1007, 0.2659, 0.5], ["Al", "8q", 0.1472, 0.0687, 0.5]], "relaxed_in": "r²SCAN", "before_relaxation": {"source": "a calculated one from the Alexandria database", "space_group": "Cmmm", "cell": {"a": 14.168, "b": 21.39, "c": 3.607}, "sites": [["Y", "2a", 0, 0, 0], ["Y", "4g", 0.3029, 0, 0], ["Y", "4i", 0, 0.1627, 0], ["Y", "4i", 0, 0.3707, 0], ["Y", "8p", 0.2362, 0.1736, 0], ["Pd", "8q", 0.1557, 0.398, 0.5], ["Al", "2c", 0.5, 0, 0.5], ["Al", "8q", 0.1012, 0.266, 0.5], ["Al", "8q", 0.1454, 0.0699, 0.5]]}}, "notes_on_the_results": {"notes": ["The relaxed crystal is itself among the listed phases, one from Alexandria.", "No lower state came from starting with parallel or opposed spins."]}, "run_times": {"relaxation_and_ground_state": ["The learned potential PET-MAD, first guess at the structure, which DFT may not use (24 atoms): 19 s on 4 vCPUs (AMD EPYC).", "r²SCAN single point, 13 runs: from 31 s (24 atoms, 64 k-points, light settings) to 6.7 min (48 atoms, 48 k-points, spin-polarised, light settings) on 4 vCPUs, summing to 20 min.", "r²SCAN relaxation (24 atoms, 90 k-points, 4 steps): 67 s on 4 vCPUs (Intel Xeon 6975P-C).", "r²SCAN single point with band energies (24 atoms, 99 k-points, bands at 104 k-points): 97 s on 4 vCPUs (Intel Xeon 6975P-C).", "Together these used 93 vCPU-minutes."]}}